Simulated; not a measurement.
{"formula": "CsLaNiBr6", "space_group": "P312", "property": "band gap", "method": {"name": "HSE06, without phonons or spin–orbit coupling", "program": "dft", "known_error": "In our tests on 44 magnetic insulators of 3d metals, HSE06 missed the measured gap, mostly an edge of absorption, by 0.7 eV on average, and was usually too wide."}, "notes": ["The least direct gap is taken within one spin.", "HSE06's band edges were sought on its k-mesh, at points where the ground state's bands lie at or near their edges, and where its own levels pointed to a narrower gap. So a place that symmetry doesn't fix is usually taken from those bands, and is only rough.", "Excitations within a partly filled d shell can absorb light far below this gap.", "Coordinates of k are in the reciprocal axes of the conventional cell.", "The remaining notes are on the crystal's structure and ground state.", "r²SCAN+U+rVV10 can choose the wrong magnetic order, or give one to a crystal that really has none."], "caution": "The crystal's structure or ground state is in some doubt; see the notes after the results.", "structure": {"cell": {"a": 7.137, "c": 7.968}, "sites": [["Cs", "1a", 0, 0, 0], ["La", "1d", "1/3", "2/3", 0.5], ["Ni", "1f", "2/3", "1/3", 0.5], ["Br", "6l", 0.3814, 0.0376, 0.6945]], "relaxed_in": "r²SCAN+U+rVV10 (U = 2.4 eV on Ni)", "starting_structure": "a calculated one from the Alexandria database"}, "values": {"band_gap_eV": 3.91, "gap_type": "between opposite spins", "valence_top_at": "near k = (0, 0, 0.15)", "conduction_bottom_at": "near k = (0.67, −0.33, 0.21)", "least_direct_gap_eV": 4.1, "least_direct_gap_at": "M", "sizes_of_the_largest_moments_within_atomic_spheres_μB": {"Ni": 1.67}}, "ground_state": {"method": "r²SCAN+U+rVV10", "program": "dft", "energy_above_hull_meV_per_atom": 111, "band_gap_eV": 2.99, "magnetic_order": "ferromagnetic", "kind_of_order_is_decided_in_this_method": false}, "notes_on_the_results": {"notes": ["The valence top is in the majority spin, and the conduction bottom in the other.", "The remaining notes are on the crystal's structure and ground state.", "The magnetic order is undecided, since the lowest states are too close to rank with confidence. The spins lie 7.1 Å or more apart and hardly couple, so they would be paramagnetic at all but the lowest temperatures."]}, "run_times": {"this_property": ["HSE06 single point with band energies (9 atoms, 3×3×3 k-mesh, bands at 7 k-points, spin-polarised): 1.9 min on 16 vCPUs (Intel Xeon)."]}}